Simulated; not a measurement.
{"formula": "AgMgGaSe3", "space_group": "Cm", "property": "infrared spectrum", "method": {"name": "r²SCAN+rVV10, from the harmonic vibrations at Γ and the Born charges, with the response to a field in r²SCAN", "program": "dft", "known_error": "In our tests of r²SCAN on 200 measured infrared and Raman lines of 41 crystals, half of the frequencies were within 1.6% and nine in ten within 7%, soft ones worst, but no intensity was compared with a measurement."}, "notes": ["By symmetry, the optical modes are 10A′ + 5A″, seen in both Raman and infrared spectra.", "Only a few kinds of bond are examined in naming a mode's motion, so it may also stretch others.", "The lines are at their harmonic, transverse frequencies. Stability away from Γ wasn't calculated. Intensities are areas, averaged over directions and for a mole of the formula as it's written. A relative one has the largest as 100. Brackets give the direction of the field that is absorbed. Only the main shares of the kinetic energy are given.", "The remaining notes are on the crystal's structure and ground state.", "r²SCAN+rVV10 puts Cu's and Ag's filled d levels too high, so such a compound's gap is typically 0.6 to 1.1 eV too narrow, and can close."], "caution": "Some of these results are doubtful; see the notes after them.", "structure": {"cell": {"a": 13.7, "b": 4.051, "c": 6.013, "beta": 115.65}, "sites": [["Ag", "2a", 0, 0, 0], ["Mg", "2a", 0.3271, 0, 0.3167], ["Ga", "2a", 0.6588, 0, 0.6695], ["Se", "2a", 0.1665, 0, 0.4377], ["Se", "2a", 0.4977, 0, 0.7179], ["Se", "2a", 0.8182, 0, 0.0538]], "relaxed_in": "r²SCAN+rVV10", "starting_structure": "a calculated one, made by putting other elements into a structure from the Materials Project or the Crystallography Open Database and relaxing it with the learned potential PET-OMat"}, "values": {"infrared_active_lines": 15, "strongest_line_cm-1": 271, "its_intensity_km_per_mol": 267, "total_intensity_km_per_mol": 1240, "highest_polar_longitudinal_frequency_cm-1": 333, "lines": [{"frequency_cm-1": 32, "symmetry": "A″ (∥ b)", "relative_intensity": 0, "raman_active": true, "kinetic_energy": "Ag 44%, Se 42%"}, {"frequency_cm-1": 65, "symmetry": "A′ (⊥ b)", "relative_intensity": 0, "raman_active": true, "kinetic_energy": "Ag 54%, Se 29%"}, {"frequency_cm-1": 73, "symmetry": "A″ (∥ b)", "relative_intensity": 0, "raman_active": true, "kinetic_energy": "Se 56%, Ga 30%"}, {"frequency_cm-1": 81, "symmetry": "A′ (⊥ b)", "relative_intensity": 0, "raman_active": true, "kinetic_energy": "Ag 46%, Se 32%, Ga 15%"}, {"frequency_cm-1": 143, "symmetry": "A″ (∥ b)", "relative_intensity": 20, "raman_active": true, "kinetic_energy": "Se 68%, Ag 30%"}, {"frequency_cm-1": 144, "symmetry": "A′ (⊥ b)", "relative_intensity": 3, "raman_active": true, "kinetic_energy": "Se 83%"}, {"frequency_cm-1": 150, "symmetry": "A′ (⊥ b)", "relative_intensity": 8, "raman_active": true, "kinetic_energy": "Se 70%, Ag 18%"}, {"frequency_cm-1": 153, "symmetry": "A′ (⊥ b)", "relative_intensity": 9, "raman_active": true, "kinetic_energy": "Se 63%, Ag 26%"}, {"frequency_cm-1": 190, "symmetry": "A″ (∥ b)", "relative_intensity": 74, "raman_active": true, "kinetic_energy": "Se 55%, Ga 45%", "motion": "stretches Ga–Se"}, {"frequency_cm-1": 195, "symmetry": "A′ (⊥ b)", "relative_intensity": 2, "raman_active": true, "kinetic_energy": "Se 93%"}, {"frequency_cm-1": 245, "symmetry": "A′ (⊥ b)", "relative_intensity": 55, "raman_active": true, "kinetic_energy": "Ga 56%, Se 41%", "motion": "stretches Ga–Se"}, {"frequency_cm-1": 268, "symmetry": "A′ (⊥ b)", "relative_intensity": 35, "raman_active": true, "kinetic_energy": "Mg 69%, Se 25%"}, {"frequency_cm-1": 271, "symmetry": "A′ (⊥ b)", "relative_intensity": 100, "raman_active": true, "kinetic_energy": "Ga 52%, Se 39%", "motion": "stretches Ga–Se"}, {"frequency_cm-1": 289, "symmetry": "A″ (∥ b)", "relative_intensity": 63, "raman_active": true, "kinetic_energy": "Mg 75%, Se 25%"}, {"frequency_cm-1": 308, "symmetry": "A′ (⊥ b)", "relative_intensity": 92, "raman_active": true, "kinetic_energy": "Mg 82%, Se 18%"}]}, "ground_state": {"method": "r²SCAN+rVV10", "program": "dft", "energy_above_hull_meV_per_atom": 37, "magnetic_order": "none"}, "notes_on_the_results": {"notes": ["The second strongest line, at 308 cm⁻¹, is 92% as strong as the strongest, so a small error could make them change places.", "The Born charges, as means over directions and each element's atoms, are 1.10 for Ag, 1.98 for Mg, 2.62 for Ga and −1.90 for Se. A line's dipole needn't follow from the mean Born charges, since their principal values run from −2.80 to −1.22 for Se."]}, "run_times": {"this_property": ["r²SCAN+rVV10 finite-difference Γ-point phonons with their ground state (6 atoms, 144 k-points): 7 s on one H100 GPU.", "r²SCAN DFPT permittivity and Born charges with their ground state (6 atoms, 144 k-points, further k-points of its own for the field's response): 74 s on 4 vCPUs (AMD EPYC).", "Together these used 4.9 vCPU-minutes and 7 s of an H100."]}}